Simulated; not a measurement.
{"formula": "CmPo2O5Br", "space_group": "I4/mmm", "property": "relaxed structure and formation energy", "method": {"name": "r²SCAN", "program": "dft", "known_error": "On compounds of Pa to Cm in our tests, with or without rVV10, it missed over 50 measured formation enthalpies by 0.07 to 0.08 eV per atom and 147 volumes by 2.2% on average."}, "notes": ["DFT took every step of the relaxation. No distortion of lower symmetry was looked for, except any that an order of spins or orbitals brings, so the crystal may be unstable against one.", "The values with spin–orbit coupling rest on a further run, with no atom moved and the spins started along c. All the others leave it out. With Pa to Cm we haven't tested the coupling's effect on the formation energy against measurement, and it can differ much between functionals and between programs.", "The hull is built from a list of measured and predicted phases of these elements, in the same method. Most of those were relaxed by a learned potential and then loosely by DFT, which in a few left the potential's cell as it was.", "In our tests the cohesive energies of Th to Cm missed by up to 1 eV per atom.", "Without spin–orbit coupling, which lowers free atoms of Tl, Pb, Bi and Po, the cohesive energy is too high.", "The density takes Po's mass number as 209.", "The density takes Cm's mass number as 247.", "A label such as Po1 counts that element's sites, in the structure's order.", "Our list of phases has no other structure of this formula, so none was compared.", "Nearly all the compounds of Cm and Po from which the hull is built are copies of like elements' compounds, so a missing competing phase is likelier than usual.", "Without spin–orbit coupling, the gap in r²SCAN of a compound of Pb, Bi or Po can be far wider than the real one, as it is in PbTe and Bi₂Te₃.", "With spin–orbit coupling a gap in r²SCAN is usually too narrow, so it needn't be nearer the real one than the gap without.", "r²SCAN can choose the wrong magnetic order, or give one to a crystal that really has none."], "values": {"formation_energy_eV_per_atom": -1.756, "energy_above_hull_meV_per_atom": 0, "cohesive_energy_eV_per_atom": 4.38, "band_gap_eV": 2.46, "gap_is_direct": false, "least_direct_gap_eV": 2.65, "density_g_per_cm3": 9.28, "volume_Å3_per_atom": 16.4, "magnetic_order": "antiferromagnetic", "kind_of_order_is_decided_in_this_method": true, "net_moment_μB_per_formula_unit": 0.0, "formation_energy_with_spin_orbit_eV_per_atom": -1.611, "band_gap_with_spin_orbit_eV": 2.11, "dimensions_of_bonding": 3, "is_polar": false, "nearest_neighbours_Å": {"Po–O": 2.0, "Cm–O": 2.61, "Po–Br": 3.46}, "neighbours": {"Cm": "12 O (8 at 2.61 and 4 at 2.80 Å) [distorted CmO₁₂ cuboctahedron]", "Po1": "4 O at 2.10 Å and 4 Br at 3.46 Å [1 more O at 3.02 Å]", "Po2": "5 O (1 at 2.00 and 4 at 2.18 Å), 4 Cm at 3.62 Å and 4 Br at 3.70 Å", "Br": "8 Po (4 at 3.46 and 4 at 3.70 Å)", "O1": "1 Po at 2.00 Å and 4 Cm at 2.80 Å", "O2": "2 Po at 2.10 and 2.18 Å (135° apart) and 2 Cm at 2.61 Å"}, "shortest_distances_of_other_pairs_Å": {"Cm–Cm": 3.94, "Po–Po": 3.96}, "lowest_mixture_of_other_formulas": [{"formula": "PoO2", "space_group": "Pbca", "share_of_atoms": 0.667, "formation_energy_eV_per_atom": -1.09, "structure_is_by_analogy": true}, {"formula": "CmOBr", "space_group": "P4/nmm", "share_of_atoms": 0.333, "formation_energy_eV_per_atom": -3.057, "structure_is_by_analogy": true}], "energy_above_that_mixture_meV_per_atom": -10}, "structure": {"cell": {"a": 5.571, "c": 19.018}, "sites": [["Cm", "4d", 0, 0.5, 0.25], ["Po", "4e", 0, 0, 0.1078], ["Po", "4e", 0, 0, 0.3718], ["Br", "4c", 0, 0.5, 0], ["O", "4e", 0, 0, 0.2664], ["O", "16m", 0.2343, 0.2343, 0.1605]], "relaxed_in": "r²SCAN", "before_relaxation": {"source": "a guess, made by putting other elements into another crystal's structure, with its cell estimated from like compounds, by learned potentials and a fit to DFT's volumes", "space_group": "I4/mmm", "cell": {"a": 5.531, "c": 19.208}, "sites": [["Cm", "4d", 0, 0.5, 0.25], ["Po", "4e", 0, 0, 0.1064], ["Po", "4e", 0, 0, 0.3715], ["Br", "4c", 0, 0.5, 0], ["O", "4e", 0, 0, 0.2693], ["O", "16m", 0.2335, 0.2335, 0.158]]}}, "notes_on_the_results": {"notes": ["Through its 12 O, Cm shares faces with 4 Cm and 4 Po, edges with 4 Po, and corners with 4 Cm. Through its 4 Br and 4 O, Po1 shares faces with 5 Po, edges with 4 Cm and 4 Po, and corners with 8 Po. Through its 4 Br and 5 O, Po2 shares faces with 4 Cm and 5 Po, edges with 4 Po, and corners with 8 Po.", "The formation energy is relative to antiferromagnetic distorted double hcp Cm, simple cubic Po, solid Br₂ and O₂ molecules.", "The PoO₂ in the mixture lies 73 meV per atom below a measured form, which is in space group Fm-3m (COD 1534201).", "The relaxed crystal is itself among the listed phases, one built by analogy with a form of NdTe₂BrO₅.", "Polonium and curium have no stable isotopes, so this crystal is radioactive.", "The band gap is indirect, from the zone-boundary point k = (0.5, 0, 0.5) to Γ. The least direct gap lies at Γ. Here k is in the reciprocal axes of the conventional cell."]}, "run_times": {"relaxation_and_ground_state": ["r²SCAN single point, 8 runs (spin-polarised): from 43 s (18 atoms, 32 k-points, light settings) to 88 s (36 atoms, 16 k-points, light settings) on 4 vCPUs (Intel Xeon), summing to 8.2 min.", "r²SCAN single point (36 atoms, 32 k-points, spin-polarised, light settings): 88 s on 16 vCPUs (Intel Xeon).", "r²SCAN relaxation, 3 runs (18 atoms, spin-polarised): from 60 s (147 k-points, 2 steps) to 2.1 min (32 k-points, 15 steps) on 16 vCPUs (Intel Xeon), summing to 4.4 min.", "r²SCAN single point with band energies, 2 runs (18 atoms, 147 k-points, spin-polarised): 60 s (bands at 19 k-points) and 1.7 min (bands at 50 k-points) on 16 vCPUs (Intel Xeon).", "r²SCAN single point with band energies (18 atoms, 25 k-points, bands at 9 k-points, spin-polarised): 87 s on 4 vCPUs (Intel Xeon).", "r²SCAN+SOC single point with band energies, 2 runs (18 atoms, 25 k-points): 74 s (bands at 9 k-points) and 12 min (with a search for the band edges over many further k-points) on 16 vCPUs (Intel Xeon).", "Together these used 6.4 vCPU-hours."]}}